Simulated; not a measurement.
{"formula": "Mo3Cr4", "space_group": "I4/mmm", "property": "magnetocrystalline anisotropy and orbital moments", "method": {"name": "r²SCAN with spin–orbit coupling, in the projected form, by second variation, summed by tetrahedra", "program": "dft", "known_error": "On 20 ferromagnetic metals in our tests, given their measured structures and orders, it had the measured easy direction for 16 and the anisotropy constant within a factor of two for 10, but another order can reverse its sign. r²SCAN has no unique form for spins that can tilt. On 60 random magnets with small cells, in the DFT code but with smearing, older PAW data and coarser k-meshes, the spin–orbit part in its multicollinear form, which we trust less, differed from the projected form's by a median of 21%, and had the other sign for 6. In the projected form, second variation came within 10% of self-consistent runs for 56 of the 58 of those that had both."}, "notes": ["The anisotropy is for 0 K, and includes the dipolar energy. We haven't tested the orbital moments against measurements.", "The remaining notes are on the crystal's structure and ground state.", "r²SCAN puts the magnetic metals Cr, Fe and Co too low in energy beside many of their compounds, so one that has been made can seem unstable, most of all where that element is among its competing phases.", "r²SCAN can give a metal moments that are too large, or that the real one lacks, and can choose the wrong order."], "structure": {"cell": {"a": 3.049, "c": 21.125}, "sites": [["Mo", "2a", 0, 0, 0], ["Mo", "4e", 0, 0, 0.287], ["Cr", "4e", 0, 0, 0.1415], ["Cr", "4e", 0, 0, 0.4299]], "relaxed_in": "r²SCAN", "starting_structure": "a calculated one from the Alexandria database"}, "values": {"anisotropy_constant_MJ_per_m3": -0.22, "anisotropy_energy_meV_per_magnetic_atom": -0.027, "easy_plane_at_right_angles_to": "c", "direction_is_clear_of_the_k_point_error": true, "orbital_moments_μB": {"spins along c": {"Mo1": -0.006, "Mo2": -0.005, "Cr1": -0.01, "Cr2": -0.012}, "spins along a": {"Mo1": -0.006, "Mo2": -0.006, "Cr1": -0.011, "Cr2": -0.012}}}, "ground_state": {"method": "r²SCAN", "program": "dft", "energy_above_hull_meV_per_atom": 152, "magnetic_order": "antiferromagnetic"}, "notes_on_the_results": {"notes": ["In the calculated order, spins are opposed in all of the Cr2–Mo1 pairs at 2.62 Å and in all of the Cr1–Cr2 pairs at 2.63 Å. An element's sites are numbered as they come in the structure. The real crystal's pattern can be another.", "Spin–orbit coupling is added to the collinear state by second variation. In r²SCAN the spin moments within atomic spheres are Mo1 ±1.08, Mo2 ±0.69, Cr1 ±2.11, Cr2 ±2.04 μB. The magnetic atoms are taken to be those of Mo1, Cr1 and Cr2.", "The spins lie in the plane at right angles to c. Along c they cost 0.0272 meV per magnetic atom more, so K = −0.222 MJ/m³, to within about 0.053 from the k-points and how they are summed.", "In meV per magnetic atom, the energy along a less that along c is made of −0.0279 from spin–orbit coupling in second variation with smearing, +0.0038 from removing the smearing and −0.0031 from the dipolar fields between the atoms (without a sample's shape). Half the change in each element's spin–orbit energy is Mo −0.0512, Cr +0.0249. That splits what two elements cause together equally between them, and would add up to the first part if second order were exact.", "Orbital moments are means over a site's atoms, projected on orthogonalised (Löwdin) atomic orbitals, in second variation, and positive where parallel to the atom's spin.", "The dipolar part is summed over the spin density of the run without spin–orbit coupling. It leaves out each atom's field on itself, taking an atom to be all the points that lie nearest to it. With touching spheres as the atoms, it would be −0.0028 meV per magnetic atom, in place of −0.0031.", "In its projected form, r²SCAN sees the spin density only along the direction that is being tested, so a tilt of the spins away from that direction has no exchange field.", "The finest k-mesh has 1,568 points. The directions' energies are summed on it by tetrahedra, which have no smearing but converge more slowly with the k-mesh. The density, the spin and orbital moments and the elements' shares have a Gaussian smearing of 0.1 eV. The PAW data and the cutoff, of 528 eV, are the defaults of the DFT code."]}, "run_times": {"this_property": ["r²SCAN single point (14 atoms, 196 k-points, spin-polarised): 39 s on 4 vCPUs (Intel Xeon).", "NumPy and SciPy, dipolar sum over the spin density: 11 s on 4 vCPUs (Intel Xeon).", "r²SCAN single point with force-theorem magnetic anisotropy, continued from the converged state, 2 runs (14 atoms, 196 k-points, spin-polarised): 3.8 min and 15 min (1,568-point k-mesh for the non-self-consistent bands) on 4 vCPUs (Intel Xeon).", "Together these used 79 vCPU-minutes."]}}